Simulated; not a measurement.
{"step": "CH3CH2CH2CH3* → CH3CH2CH2CH2* + H*", "face": "NbSi₂(10-12)", "about": "Part of a network of reactions for the thermal atomic layer deposition of NbSi2 on itself. The slab was cut from the crystal at rev-vdW-DF2's lattice (a = 4.810, c = 6.607 Å), and is 7.6 Å thick, with its lowest 52% of atoms held and Si outermost. In rev-vdW-DF2 it had the lowest surface energy, by only 1 to 3%, of 24 endings of 6 low-index faces that aren't polar, each in its smallest cell, at chemical potentials midway between those of the film's equilibria with its two neighbouring solids. In rev-vdW-DF2's tests of this slab with Cl, CO and an adatom, a finer k-mesh than the energies' moved an energy of adsorption by up to 0.006 eV (0.5%), a wider cell (where the site was the same) by 0.01 eV (1.0%), and more held layers by 0.03 eV (2.5%), where the percentages are of those energies' mean size.", "method": "Plane-wave PAW DFT in our DFT code. rev-vdW-DF2 made the structures and vibrations, from starts that learned potentials proposed, and r²SCAN+rVV10, optB88-vdW and RPBE are single points on those structures. optB88-vdW is close kin to rev-vdW-DF2, so their agreement shows little, and RPBE has no dispersion, so it binds large fragments too weakly. A star marks what is adsorbed. Each fragment is alone in its cell on a clean face, where a film that grows is crowded and rough. Energies are electronic, with no zero-point energy unless they say so. The slab is Nb27Si60, with its lowest 45 atoms held, in a cell of 1.53 nm² by 25 Å, with a dipole correction. Its k-mesh is 2×2 shifted for structures and 3×3 shifted for energies, which are extrapolated from a Gaussian smearing of 0.2 eV. Each energy had a search for lower electronic states. rev-vdW-DF2's also tested for a magnet, and the other methods have spin only where it found one. Wavenumbers are with the slab held still, so by the reduced mass the stretch of a bond to one of its atoms is too low, by up to about half where that atom is much the lighter. Reactants and products are each at their lowest found, and apart, from runs that aren't among those timed here. Free molecules and solids were relaxed in rev-vdW-DF2 too, in cells and meshes of their own, and each method has one cutoff for them and the slab. Atoms count as bonded within 1.22 times the sum of their covalent radii plus 0.1 Å, and hollows of different stacking aren't told apart.", "search": "The learned potential PET-MAD began 18 scans and 40 guesses with the bonds half made, and refined the lowest, which it also tried at 24 other places. Another learned potential climbed from 32 copies of the lowest tops. DFT tried 4 of the lowest paths, and a lower one may exist. Moves between sites and conformers are taken to be faster than the step. One calculator jumped between all these structures, which is the likely cause of any warning on its trajectory's energy.", "known_errors": ["Against 15 barriers of small molecules on Ru, Rh, Ir and NiAl, derived from measurements (three are those of functionals that match molecular beams, one of them RPBE), the mean absolute error was 0.41 eV (46% of the mean size) in rev-vdW-DF2, 0.50 (55%) in r²SCAN+rVV10, 0.35 (39%) in optB88-vdW and 0.16 (18%) in RPBE. On average rev-vdW-DF2 put the 7 from the gas 0.56 eV (77%) too low, the 5 splittings on the surface 0.29 eV (31%) too low and the 3 recombinations 0.28 eV (22%) too high. In rev-vdW-DF2, 29 differences between them of over 0.2 eV (0.87 on average) were 58% off, and 86% had the right sign. So rev-vdW-DF2 missed our pass mark (0.2 eV and 25%, with differences under 50% off and 85% right in sign). RPBE met it. Trends between faces are barely tested. No measured case had a halogen, a precursor or a large ligand, or was on Mo or a silicide.", "A random 162 steps were searched again on PET-MAD alone, about three times as hard and from another seed. In rev-vdW-DF2 its top was over 0.1 eV lower (about 14% of a typical barrier) in 24, and that much higher in 11. Only 10 of the lower ones were converged saddles that lead to the products, and those were at most 0.5 eV lower.", "As a test of the program alone, VASP made r²SCAN+rVV10 single points on the same structures for 1099 steps of smaller fragments without spin. Its barriers differed from our DFT code's by a mean 0.004 eV (0.6% of their mean size), and by at most 0.03."], "outcome": "The top is a saddle that was converged on DFT's forces, with a negative curvature along its mode. DFT relaxations from its two sides gave the structures before and after it. Those could stop at 0.05 eV/Å, so either may be a shelf and no true minimum.", "top_above_the_reactants_eV": {"rev-vdW-DF2": 1.2, "r²SCAN+rVV10": 1.09, "optB88-vdW": 1.29, "RPBE": 1.44, "range": "0.35 eV, 28% of their mean size (0.20 eV without RPBE)"}, "top_above_the_free_molecule_eV": {"rev-vdW-DF2": 0.8, "r²SCAN+rVV10": 0.69, "optB88-vdW": 0.79, "RPBE": 1.65, "range": "0.96 eV, 98% of their mean size (0.11 eV without RPBE)", "signs": "agree"}, "reaction_energy_eV": {"rev-vdW-DF2": -0.35, "r²SCAN+rVV10": -0.52, "optB88-vdW": -0.24, "RPBE": -0.1, "range": "0.42 eV, 139% of their mean size (0.28 eV without RPBE)", "signs": "agree"}, "rates": {"about": "By transition-state theory, at kT/h over the highest in free energy of the top and the two sides, with no tunnelling, diffusion or count of equivalent paths. Where two fragments meet, a constant is per site, and is to be multiplied by both coverages. The adsorbate's atoms vibrate harmonically on a rigid slab, with imaginary modes and those under 50 cm⁻¹ raised to that, which understates the entropy of what is loosely bound.", "°C": [200, 300, 400], "forward": {"rev-vdW-DF2_zero_point_change_to_the_top_eV": -0.15, "rev-vdW-DF2_prefactor_over_the_top_at_300_°C_per_s": "2.8e+11", "log10_rate_constant_per_s": {"rev-vdW-DF2": [0.2, 2.2, 3.6], "r²SCAN+rVV10": [1.4, 3.2, 4.4], "optB88-vdW": [-0.7, 1.5, 3.0], "RPBE": [-2.3, 0.1, 1.8], "range": [3.7, 3.1, 2.6], "range_without_RPBE": [2.1, 1.7, 1.4]}}, "backward": {"rev-vdW-DF2_zero_point_change_to_the_top_eV": -0.05, "rev-vdW-DF2_prefactor_over_the_top_at_300_°C_per_s": "1.6e+13", "log10_rate_constant_per_s": {"rev-vdW-DF2": [-2.9, 0.0, 2.0], "r²SCAN+rVV10": [-3.5, -0.5, 1.6], "optB88-vdW": [-2.7, 0.2, 2.2], "RPBE": [-2.8, 0.1, 2.1], "range": [0.8, 0.7, 0.6], "range_without_RPBE": [0.8, 0.7, 0.6]}}, "from_the_gas": {"about": "Of an ideal gas that is trapped at every collision, and then either leaves or takes this step, on 15 sites a nm².", "collisions_per_site_and_s_at_10_Pa": [11000.0, 9600.0, 8900.0], "log10_chance_per_collision": {"rev-vdW-DF2": [-11.4, -10.0, -8.9], "r²SCAN+rVV10": [-10.2, -9.0, -8.1], "optB88-vdW": [-11.2, -9.9, -8.9], "RPBE": [-20.4, -17.4, -15.3], "range": [10.2, 8.4, 7.2], "range_without_RPBE": [1.2, 1.0, 0.8]}}}, "in_rev-vdW-DF2": {"apart": {"CH3CH2CH2CH3*": "no bond to the slab", "CH3CH2CH2CH2*": "C to 1 Nb and 1 Si; H to 1 Nb", "H*": "H to 1 Nb and 1 Si"}, "along_the_path": {"before": {"eV_against_the_top_on_the_structures_mesh": -1.15, "parting_C1–H3_Å": 1.1, "bonded": "no bond to the slab"}, "top": {"eV_against_the_top_on_the_structures_mesh": 0.0, "parting_C1–H3_Å": 1.66, "bonded": "C to 1 Nb; H to 1 Nb and 1 Si"}, "after": {"eV_against_the_top_on_the_structures_mesh": -1.49, "parting_C1–H3_Å": 4.67, "bonded": "C to 1 Nb and 1 Si; H to 1 Nb; H to 1 Nb and 1 Si"}}, "at_the_top": {"bonds_to_the_slab_Å": {"C1–Nb(s)": [2.52], "H3–Si(s)": [1.82], "H3–Nb(s)": [1.91]}, "own_bonds_Å": {"C1–C5": 1.53, "C5–C8": 1.52, "C8–C11": 1.53}, "bader_charge_e": -0.48, "bader_charges_e": {"C1": -0.27, "C5": 0.05, "C8": 0.05, "C11": 0.03}, "work_function_eV": {"clean": 4.98, "with_it": 4.66}, "d_band_centre_of_the_bonded_atoms_when_clean_eV": 0.64, "largest_move_of_a_slab_atom_Å": 0.81, "wavenumbers_cm-1": "921i 27 45 86 108 140 201 247 266 335 437 682 718 763 848 857 978 990 1029 1051 1120 1166 1227 1268 1278 1331 1364 1391 1408 1427 1448 1451 1526 2867 2877 2897 2924 2932 2934 2976 2995 3008", "structure_Å": "C1 0.00 0.00 1.81; H2 1.09 0.06 1.66; H3 -1.36 -0.32 0.91; H4 -0.21 -0.99 2.24; C5 -0.48 1.11 2.74; H6 -0.09 0.90 3.76; H7 -0.01 2.07 2.44; C8 -1.99 1.32 2.82; H9 -2.48 0.38 3.11; H10 -2.36 1.57 1.81; C11 -2.38 2.45 3.78; H12 -2.04 2.23 4.80; H13 -3.47 2.59 3.81; H14 -1.92 3.40 3.46; Nb(s) -0.39 0.17 -0.67; Si(s) -2.74 -1.02 -0.05"}}, "notes": ["In RPBE the reactant lies above the free molecule at this structure, so that method's rates here mean little.", "No barrier was sought between the gas and its adsorbed state."], "notes_on_the_results": {"doubts": ["The top moves an atom of the slab by 0.81 Å, so it doesn't simply lie on the face as that was cut."]}, "run_times": ["a search for a fragment's poses with the learned potential PET-MAD (101 atoms): 1,020 s on 16 vCPUs (Intel Xeon).", "a search for a step's saddles with the learned potential PET-MAD (101 atoms): 1,624 s on 16 vCPUs (Intel Xeon).", "rev-vdW-DF2 search for a saddle and its ends in our DFT code, with the learned potential PET-MAD choosing the steps, 2 runs (101 atoms): 620 to 2,756 s each on 16 vCPUs (AMD EPYC, Intel Xeon).", "rev-vdW-DF2 relaxation of a slab in our DFT code (87 atoms): 33 s on 16 vCPUs (AMD EPYC).", "rev-vdW-DF2 single point on a slab in our DFT code, with a search for lower electronic states, 3 runs (87 to 101 atoms): 16 to 330 s each on 16 vCPUs (AMD EPYC, Intel Xeon).", "r²SCAN+rVV10 single point on a slab in our DFT code, with a search for lower electronic states, 2 runs (87 to 101 atoms): 89 to 147 s each on 16 vCPUs (AMD EPYC).", "optB88-vdW single point on a slab in our DFT code, with a search for lower electronic states, 2 runs (87 to 101 atoms): 48 to 85 s each on 16 vCPUs (AMD EPYC, Intel Xeon).", "RPBE single point on a slab in our DFT code, with a search for lower electronic states, 2 runs (87 to 101 atoms): 24 to 38 s each on 16 vCPUs (AMD EPYC).", "searches for saddles and their ends with a learned potential, and not DFT (101 atoms): 8 s on one shared H100.", "rev-vdW-DF2 force constants of an adsorbate by finite differences in our DFT code, 3 runs (101 atoms): 502 to 1,516 s each on 16 vCPUs (AMD EPYC, Intel Xeon)."]}